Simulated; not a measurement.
{"step": "SiH3N(CH3)2* → SiH2N(CH3)2* + H*", "covered_by": "Cl*, 10 in the cell, or 8.0 a nm²", "face": "tetragonal WSi₂(112)", "about": "Part of a network of reactions for the thermal atomic layer deposition of WSi2 on itself. The slab was cut from the crystal at rev-vdW-DF2's lattice (a = 3.226, c = 7.858 Å), and is 8.4 Å thick, with its lowest 57% of atoms held and Si outermost. In rev-vdW-DF2 it had the lowest surface energy of 19 endings of 9 low-index faces that aren't polar, each in its smallest cell, at chemical potentials midway between those of the film's equilibria with its two neighbouring solids. In rev-vdW-DF2's tests of this slab with Cl, CO and an adatom, a finer k-mesh than the energies' moved an energy of adsorption by up to 0.005 eV (0.3%), a wider cell (where the site was the same) by 0.04 eV (2.4%), and more held layers by 0.09 eV (5.5%), where the percentages are of those energies' mean size. Its outer atoms shift off their symmetric places, in patterns that lie within 0.02 eV a cell of one another. The film is taken to be this form of the crystal, though it may grow in another, or be amorphous.", "method": "Plane-wave PAW DFT in our DFT code. rev-vdW-DF2 made the structures and vibrations, from starts that learned potentials proposed, and r²SCAN+rVV10, optB88-vdW and RPBE are single points on those structures. optB88-vdW is close kin to rev-vdW-DF2, so their agreement shows little. RPBE has no dispersion, so it binds large fragments too weakly, to the slab and to each other. A star marks what is adsorbed. Energies are electronic, with no zero-point energy unless they say so. PET-MAD ran with D3 dispersion. The slab is W24Si60, with its lowest 48 atoms held, in a cell of 1.24 nm² by 27.5 Å, with a dipole correction. Its k-mesh is 2×2 shifted for structures and 3×3 for energies, which are extrapolated from a Gaussian smearing of 0.2 eV. Each energy had a search for lower electronic states. rev-vdW-DF2's also tested for a magnet, and the other methods have spin only where it found one. In a bond or a structure the slab's atoms are marked (s) and the layer's (l), and z is from the slab's highest atom under the layer alone. Atoms count as bonded within 1.22 times the sum of their covalent radii plus 0.1 Å, and hollows of different stacking aren't told apart. Wavenumbers are with the slab held still, so by the reduced mass the stretch of a bond to one of its atoms is too low, by up to about half where that atom is much the lighter. The layer is held still too, so the stretch of a heavy atom's bond to one of its light atoms can be several times too low. The layer's copies are spectators, and whatever the equation names is added to them. Every structure has that same count, which stay whole on the slab but are arranged anew, and its energy is taken against the layer alone, as its own search arranged it, which needn't be the lowest way. What is added can squeeze the spectators into the rest of a small cell, which can cost more than on a wide face at this coverage. Only a metal atom that is added, bare or in a complex, may bond to spectators, and not if one of its ligands is their like. Any other bond to one counts as another species, and so as another step. Whether such a layer would form, or last at a process's temperature, isn't tested here. Each reactant and product is at its lowest found, in a cell of its own with the whole layer. But SiH3N(CH3)2* was sought by landing the free molecule, so a lower form may lie behind a barrier. A path may pass through such a form, and the values still count from the given one.", "the_layer_alone_in_rev-vdW-DF2": {"copies_by_their_bonds": {"Cl to 1 Si": 9, "Cl to 1 Si and 1 W": 1}, "it_rebuilds_the_face": "It moves atoms of the slab by up to about 1.8 Å."}, "search": "The learned potential PET-MAD began 18 scans and 40 guesses with the bonds half made, tried tops in 96 further arrangements of the spectators, and refined the lowest. DFT tried 3 of its lowest paths, and a lower one may exist. Moves between sites, of the spectators too, are taken to be faster than the step.", "known_errors": ["Against 15 barriers of small molecules on Ru, Rh, Ir and NiAl, derived from measurements (three are those of functionals that match molecular beams, one of them RPBE), the mean absolute error was 0.41 eV (46% of the mean size) in rev-vdW-DF2, 0.50 (55%) in r²SCAN+rVV10, 0.35 (39%) in optB88-vdW and 0.16 (18%) in RPBE. On average rev-vdW-DF2 put the 7 from the gas 0.56 eV (77%) too low, the 5 splittings on the surface 0.29 eV (31%) too low and the 3 recombinations 0.28 eV (22%) too high. In rev-vdW-DF2, 29 differences between them of over 0.2 eV (0.87 on average) were 58% off, and 86% had the right sign. So rev-vdW-DF2 missed our pass mark (0.2 eV and 25%, with differences under 50% off and 85% right in sign). RPBE met it. Trends between faces are barely tested. No measured case had a halogen, a precursor or a large ligand, or was on Mo or a silicide.", "That check is of clean faces. Among spectators only two values were checked, water's binding among O on Ru and CO's barrier to burning among O on Rh (with 0.44 of a layer, against the measured 0.5), and the mean absolute error was 0.18 eV (20% of the mean size) in rev-vdW-DF2, 0.33 (37%) in r²SCAN+rVV10, 0.18 (21%) in optB88-vdW and 0.27 (30%) in RPBE. These are too few for a pass.", "A lower arrangement may exist. A fragment that is no step's reactant has seldom had such a start.", "Of 161 random states and tops on covered faces, a search twice as long from another seed found one lower by over 0.1 eV for 29 (18%), by 1.12 eV at most, and only a higher one for 25. It found one for 1 of the 2 that had none.", "In 14 random cases with no spin in the narrower cells, VASP's r²SCAN+rVV10 gave the saddles' heights over their two ends within 0.008 eV of this program's on average (1.0% of their mean size), and 0.04 eV at worst."], "outcome": "The top is a saddle that was converged on DFT's forces, with a negative curvature along its mode. DFT relaxations from its two sides gave the structures before and after it. Those could stop at 0.05 eV/Å, so either may be a shelf and no true minimum.", "top_above_the_reactants_eV": {"covered": {"rev-vdW-DF2": 1.51, "r²SCAN+rVV10": 1.58, "optB88-vdW": 1.63, "RPBE": 2.3, "range": "0.79 eV, 45% of their mean size (0.12 eV without RPBE)"}, "clean": {"rev-vdW-DF2": 0.35, "r²SCAN+rVV10": 0.39, "optB88-vdW": 0.41, "RPBE": 0.39}}, "top_above_the_free_molecule_eV": {"covered": {"r²SCAN+rVV10": 1.16, "optB88-vdW": 1.08, "RPBE": 2.57, "signs": "agree"}, "clean": {"rev-vdW-DF2": -0.96, "r²SCAN+rVV10": -1.04, "optB88-vdW": -0.92, "RPBE": 0.15}}, "rise_of_the_top_from_the_clean_face_eV": {"r²SCAN+rVV10": 2.2, "optB88-vdW": 1.99, "RPBE": 2.42, "signs": "agree"}, "rates": {"about": "By transition-state theory, at kT/h over the highest in free energy of the top and the two sides, with no tunnelling, diffusion or count of equivalent paths. Where two fragments meet, a constant is per site, and is to be multiplied by both coverages. The adsorbate's atoms vibrate harmonically on a rigid slab, with imaginary modes and those under 50 cm⁻¹ raised to that, which understates the entropy of what is loosely bound. They leave out the layer's own vibrations and the entropy of its arrangements. The products apart have no energy here, so no rise to them is counted.", "°C": [200, 300, 400], "forward": {"rev-vdW-DF2_zero_point_change_to_the_top_eV": -0.03, "rev-vdW-DF2_prefactor_over_the_top_at_300_°C_per_s": "2.1e+11", "log10_rate_constant_per_s": {"rev-vdW-DF2": [-4.5, -1.7, 0.2], "r²SCAN+rVV10": [-5.1, -2.3, -0.2], "optB88-vdW": [-5.7, -2.7, -0.6], "RPBE": [-12.9, -8.6, -5.6], "range": [8.4, 6.9, 5.8], "range_without_RPBE": [1.2, 1.0, 0.8]}}, "from_the_gas": {"about": "Of an ideal gas that is trapped at every collision, and then either leaves or takes this step, on 15 sites a nm². It assumes a free way to where the path begins, which may be a ready hole in the layer, so the real chance may be orders of magnitude lower.", "collisions_per_site_and_s_at_10_Pa": [9300.0, 8500.0, 7800.0], "log10_chance_per_collision_if_the_way_in_is_free": {"rev-vdW-DF2": [-16.8, -14.6, -13.0], "r²SCAN+rVV10": [-17.5, -15.2, -13.6], "optB88-vdW": [-16.6, -14.5, -12.9], "RPBE": [-32.6, -27.6, -24.1], "range": [16.0, 13.1, 11.2], "range_without_RPBE": [0.9, 0.7, 0.7]}}}, "in_rev-vdW-DF2": {"apart": {"SiH3N(CH3)2*": "it lies clear of the slab", "H*": "H to 1 Si"}, "along_the_path": {"before": {"eV_against_the_top_on_the_structures_mesh": -1.01, "parting_Si10–H11_Å": 1.66, "bonded": "H to 1 Si"}, "top": {"eV_against_the_top_on_the_structures_mesh": 0.0, "parting_Si10–H11_Å": 2.38, "bonded": "Si to 1 Si; H to 1 Si"}, "after": {"eV_against_the_top_on_the_structures_mesh": -0.94, "parting_Si10–H11_Å": 3.4, "bonded": "Si to 1 Si; H to 1 W"}}, "at_the_top": {"bonds_to_the_slab_Å": {"Si10–Si(s)": [2.81], "H11–Si(s)": [1.56]}, "own_bonds_Å": {"C1–N5": 1.46, "N5–C6": 1.46, "N5–Si10": 1.71, "Si10–H12": 1.48, "Si10–H13": 1.48}, "bader_charge_e": -0.06, "bader_charges_e": {"C1": 0.33, "N5": -1.44, "C6": 0.34, "Si10": 2.33}, "work_function_eV": {"the_layer_alone": 5.82, "with_it": 4.95}, "wavenumbers_cm-1": "503i 63 83 93 106 139 161 222 236 305 318 378 424 540 653 701 772 850 991 1045 1076 1126 1161 1274 1398 1423 1425 1438 1445 1470 1775 2185 2235 2906 2918 2950 2970 3047 3048", "to_the_nearest_spectators_Å": ["H4–Cl(l) 2.59", "H7–Cl(l) 2.66", "H9–Cl(l) 2.72"], "structure_Å": "C1 0.00 0.00 3.14; H2 0.08 -0.21 4.22; H3 0.96 0.44 2.80; H4 -0.15 -0.95 2.61; N5 -1.11 0.92 2.90; C6 -0.93 2.20 3.58; H7 -1.82 2.82 3.46; H8 -0.79 2.01 4.65; H9 -0.06 2.74 3.20; Si10 -2.45 0.56 1.91; H11 -2.13 -0.69 -0.09; H12 -2.81 -0.86 2.11; H13 -3.45 1.63 2.14; Si(s) -2.46 0.60 -0.90; Cl(l) -1.00 -3.02 1.31; Cl(l) -2.00 4.41 1.33; Cl(l) 1.32 3.74 1.08"}}, "notes": ["SiH3N(CH3)2* is bound differently on the clean face (N to 1 Si), so the two faces' values are of unlike states.", "The two faces' tops are bound in unlike ways, so their difference includes a change of path.", "In RPBE the reactant lies above the free molecule at this structure, so barriers and rates from that state mean little there."], "notes_on_the_results": {"doubts": ["SiH3N(CH3)2*, with the layer, moves an atom of the slab by about 1.76 Å, so it doesn't simply lie on the face as that was cut.", "H*, with the layer, moves an atom of the slab by about 1.74 Å, so it doesn't simply lie on the face as that was cut.", "The top, with the layer, moves an atom of the slab by about 1.71 Å, so it doesn't simply lie on the face as that was cut."]}, "run_times": ["a search for a fragment's layers with the learned potential PET-MAD (102 atoms): 2,910 s on 16 vCPUs (AMD EPYC).", "anneals by molecular dynamics, and relaxations with a learned potential, and not DFT (94 atoms): 142 s on one shared H100.", "relaxations with a learned potential, and not DFT (94 atoms): 2 s on one shared H100.", "rev-vdW-DF2 relaxation of a slab in our DFT code, 5 runs (94 atoms): 66 to 220 s each on 16 vCPUs (AMD EPYC).", "rev-vdW-DF2 single point on a slab in our DFT code, with a search for lower electronic states, 4 runs (94 to 107 atoms): 36 to 442 s each on 16 vCPUs (AMD EPYC, Intel Xeon).", "a search for a fragment's poses with the learned potential PET-MAD (97 atoms): 691 s on 16 vCPUs (Intel Xeon).", "a search for a step's saddles with the learned potential PET-MAD, 2 runs (97 to 107 atoms): 1,569 to 4,118 s each on 16 vCPUs (AMD EPYC, Intel Xeon).", "a search for a fragment's poses among spectators with the learned potential PET-MAD (107 atoms): 974 s on 16 vCPUs (Intel Xeon).", "rev-vdW-DF2 search for a saddle and its ends in our DFT code, with the learned potential PET-MAD choosing the steps (107 atoms): 1,120 s on 16 vCPUs (Intel Xeon).", "r²SCAN+rVV10 single point on a slab in our DFT code, with a search for lower electronic states, 2 runs (94 to 107 atoms): 123 to 139 s each on 16 vCPUs (AMD EPYC).", "optB88-vdW single point on a slab in our DFT code, with a search for lower electronic states, 2 runs (94 to 107 atoms): 36 to 67 s each on 16 vCPUs (AMD EPYC).", "RPBE single point on a slab in our DFT code, with a search for lower electronic states, 2 runs (94 to 107 atoms): 33 to 64 s each on 16 vCPUs (AMD EPYC, Intel Xeon).", "rev-vdW-DF2 force constants of an adsorbate by finite differences in our DFT code, 3 runs (107 atoms): 294 to 467 s each on 16 vCPUs (AMD EPYC)."]}